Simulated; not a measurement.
{"formula": "Mn2VO5", "space_group": "C2/c", "property": "relaxed structure and formation energy", "method": {"name": "r²SCAN+U (U = 1.7 eV on Mn and 1 eV on V)", "program": "dft", "known_error": "On oxides and halides with a U in our tests, it missed measured formation enthalpies by 0.03 eV per atom and volumes by 1% on average. Its competing phases and elements may have used any of our builds. Put on one zero, their energies agreed within 0.13 meV per atom in nine of ten, but about one magnetic run in fifty ended in another state."}, "notes": ["A learned potential took the relaxation's first steps, and DFT finished it. No distortion of lower symmetry was looked for, except any that an order of spins or orbitals brings, so the crystal may be unstable against one.", "The hull is built from a list of measured and predicted phases of these elements, in the same method. Most of those were relaxed by a learned potential and then loosely by DFT, which in a few left the potential's cell as it was.", "The energies of the metals with a U, and of O₂, F₂ and Cl₂, each have a shift that is fitted to measured formation enthalpies.", "A label such as Mn1 counts that element's sites, in the structure's order.", "The formation energy is relative to Mn's fitted energy, V's fitted energy and O₂'s fitted energy.", "Our list of phases has no other structure of this formula, so none was compared.", "In our tests on oxides, the gap in r²SCAN with a U missed measured ones by 0.5 eV on average, and was about as often too wide as too narrow.", "r²SCAN+U can choose the wrong magnetic order, or give one to a crystal that really has none."], "caution": "Some of these results are doubtful; see the notes after them.", "values": {"formation_energy_eV_per_atom": -2.197, "energy_above_hull_meV_per_atom": 35, "band_gap_eV": 0.85, "gap_is_direct": false, "least_direct_gap_eV": 0.98, "density_g_per_cm3": 4.06, "volume_Å3_per_atom": 12.31, "magnetic_order": "antiferromagnetic", "kind_of_order_is_decided_in_this_method": true, "net_moment_μB_per_formula_unit": 0.0, "dimensions_of_bonding": 3, "is_polar": false, "nearest_neighbours_Å": {"V–O": 1.69, "Mn–O": 1.95}, "neighbours": {"Mn1": "6 O (2 at 1.95, 2 at 1.96 and 2 at 2.22 Å) [MnO₆ octahedron, uneven bonds, angles 78 to 102°]", "Mn2": "6 O (2 at 2.10, 2 at 2.14 and 2 at 2.25 Å) [MnO₆ octahedron, angles 73 to 107°]", "V": "4 O (2 at 1.69 and 2 at 1.73 Å) [VO₄ tetrahedron, angles 106 to 114°]", "O1": "4 Mn (2 at 1.96 and 2 at 2.25 Å, the nearest two 133° apart)", "O2": "1 V at 1.69 Å and 2 Mn at 2.10 and 2.22 Å", "O3": "1 V at 1.73 Å and 2 Mn at 1.95 and 2.14 Å"}, "shortest_distances_of_other_pairs_Å": {"Mn–Mn": 2.83, "Mn–V": 3.42}, "lowest_mixture_of_other_formulas": [{"formula": "Mn2V2O7", "space_group": "C2/m", "share_of_atoms": 0.688, "formation_energy_eV_per_atom": -2.33}, {"formula": "Mn2O3", "space_group": "Pbca", "share_of_atoms": 0.312, "formation_energy_eV_per_atom": -2.018, "structure_is_from": "the Materials Project"}], "energy_above_that_mixture_meV_per_atom": 35}, "structure": {"cell": {"a": 7.706, "b": 8.265, "c": 7.169, "beta": 120.38}, "sites": [["Mn", "4a", 0, 0, 0], ["Mn", "4c", 0.25, 0.25, 0], ["V", "4e", 0, 0.3857, 0.25], ["O", "4e", 0, 0.9052, 0.25], ["O", "8f", 0.0181, 0.2627, 0.072], ["O", "8f", 0.2086, 0.4884, 0.8657]], "relaxed_in": "r²SCAN+U (U = 1.7 eV on Mn and 1 eV on V)", "before_relaxation": {"source": "a calculated one from the Alexandria database", "space_group": "C2/c", "cell": {"a": 7.9, "b": 8.365, "c": 7.335, "beta": 120.56}, "sites": [["Mn", "4a", 0, 0, 0], ["Mn", "4c", 0.25, 0.25, 0], ["V", "4e", 0, 0.3828, 0.25], ["O", "4e", 0, 0.9011, 0.25], ["O", "8f", 0.0272, 0.2581, 0.0785], ["O", "8f", 0.207, 0.4911, 0.8725]]}}, "notes_on_the_results": {"notes": ["Through its 6 O, each Mn shares faces with 2 Mn, and corners with 4 Mn (Mn–O–Mn 111 to 133°) and 4 V. Through its 4 O, V shares corners with 8 Mn.", "The relaxed crystal is itself among the listed phases, one from Alexandria.", "Occupations of the d shells' natural orbitals, out of 1 for each spin, with U = 1.7 eV on Mn and 1 eV on V: Mn1, majority 0.99 × 3, 0.97, 0.49 and minority 0.24, 0.13, 0.09, 0.06, 0.05; Mn2, majority 1.00, 0.99, 0.98, 0.97, 0.95 and minority 0.10, 0.09, 0.04, 0.03 × 2; V, 0.37, 0.34, 0.33, 0.30, 0.28 in both spins.", "The electrons with a U may settle in several states, and this is the lowest that a search found in this cell.", "The band gap is indirect, from the zone-boundary point k = (0.5, 0.5, −0.5) to the zone-boundary point k = (0, 1, 0). The least direct gap lies at the zone-boundary point k = (0, 1, 0). Here k is in the reciprocal axes of the conventional cell."]}, "run_times": {"relaxation_and_ground_state": ["The learned potential PET-OMat, first guess at the structure, which DFT may not use (16 atoms): 10 s on 4 vCPUs (AMD EPYC).", "r²SCAN+U single point, 6 runs (16 atoms, spin-polarised): from 14 s (32 k-points, light settings) to 1.9 min (180 k-points) on 4 vCPUs, summing to 4.1 min.", "r²SCAN+U single point, 19 runs (spin-polarised): from 8 s (16 atoms, 96 k-points, light settings) to 34 s (16 atoms, 180 k-points) on 16 vCPUs (AMD EPYC), summing to 6.6 min.", "r²SCAN+U search for the lowest filling of the orbitals, 2 runs (16 atoms, 18 k-points, spin-polarised, light settings): 15 to 41 s each on 4 vCPUs.", "r²SCAN+U relaxation, 4 runs (spin-polarised): from 12 s (16 atoms, 100 k-points, 7 steps) to 45 s (32 atoms, 48 k-points, 6 steps) on 16 vCPUs (AMD EPYC), summing to 1.7 min.", "r²SCAN+U single point with band energies, 2 runs (16 atoms, 180 k-points, spin-polarised): 22 s (bands at 37 k-points) and 48 s (bands at 306 k-points) on 16 vCPUs (AMD EPYC).", "Together these used 2.9 vCPU-hours."]}}